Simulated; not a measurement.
{"formula": "Au8Zn2Si", "space_group": "Cm", "property": "plasma frequency and Fermi velocity", "method": {"name": "r²SCAN", "program": "The DFT code and BoltzTraP2 26.3.1", "known_error": "In our tests on 28 metals, its plasma frequencies missed the measured ones by 13% in the median and were mostly too high, most of all in the magnets Fe and FeSn, at 1.7 and 2.6 times the measured."}, "notes": ["BoltzTraP2 interpolated the bands from 870 irreducible k-points. The sums over the Fermi surface are at 300 K, without spin–orbit coupling. The plasma frequency is Drude's, unscreened. All electrons are taken to have one mean free path λ, which isn't calculated. Correlations that make electrons heavier are left out."], "structure": {"cell": {"a": 7.15, "b": 12.816, "c": 4.631, "beta": 115.24}, "sites": [["Au", "2a", 0, 0, 0], ["Au", "2a", 0.4912, 0, 0.4407], ["Au", "4b", 0.1141, 0.3711, 0.0308], ["Au", "4b", 0.1876, 0.1094, 0.5819], ["Au", "4b", 0.3626, 0.3038, 0.6915], ["Zn", "4b", 0.299, 0.1888, 0.1602], ["Si", "2a", 0.8449, 0, 0.4176]], "relaxed_in": "r²SCAN", "starting_structure": "a calculated one from the Alexandria database"}, "values": {"plasma_frequency_eV": 5.23, "rms_fermi_velocity_1e5_m_per_s": 9.23, "resistivity_times_mean_free_path_1e-16_ohm_m2": 17.2, "lowest_plasma_frequency_eV": 4.39, "highest_plasma_frequency_eV": 5.79, "resistivity_times_mean_free_path_along_best_axis_1e-16_ohm_m2": 14.2, "resistivity_times_mean_free_path_along_worst_axis_1e-16_ohm_m2": 24.0}, "ground_state": {"method": "r²SCAN", "program": "dft", "energy_above_hull_meV_per_atom": 43, "magnetic_order": "none"}, "notes_on_the_results": {"notes": ["The plasma frequency is 5.79 eV at 14° from a, 5.40 at 14° from the normal to the ab plane and 4.39 along b, with a root mean square of 5.23. On their own k-mesh, these sums have 0.21 states per eV and atom at the Fermi level.", "The resistivity times λ is 14.2 × 10⁻¹⁶ Ω m² at 15° from a, 16.0 at 15° from the normal to the ab plane and 24.0 along b, with a harmonic mean of 17.2."]}, "run_times": {"this_property": ["r²SCAN single point with band energies, 5 runs (11 atoms, 275 k-points): from 29 s (bands at 124 k-points) to 87 s (bands at 320 k-points) on 16 vCPUs (Intel Xeon), summing to 5.2 min.", "BoltzTraP2, band interpolation and Boltzmann transport, 3 runs (11 atoms, 4 bands): from 8 s (124 irreducible k-points) to 11 s (870 irreducible k-points) on 4 vCPUs (Intel Xeon), summing to 28 s.", "Together these used 85 vCPU-minutes."]}}